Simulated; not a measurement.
{"formula": "NaN3", "space_group": "C2/m", "property": "lattice thermal conductivity", "of": {"temperature_K": 300}, "method": {"name": "the phonons' Boltzmann equation with three-phonon, four-phonon and isotope scattering, and wave-like tunnelling between branches, on forces from r²SCAN", "program": "The DFT code, phono3py 4.13 and FourPhonon 1.3, with our own scripts for the force constants", "known_error": "In our tests near 300 K, some in PBEsol, crystals that were too anharmonic for this method or had imaginary modes came out at 0.3 to 4 times the measured value."}, "notes": ["An element's sites are numbered in the order in which the structure lists them.", "Wavevectors q are in the reciprocal axes of the conventional cell.", "The remaining notes are on the crystal's structure and ground state.", "r²SCAN makes azides too stable beside N₂. So an azide can seem stable though the real one would release energy by giving off N₂.", "The gap in r²SCAN is typically 20 to 30% too narrow, by our tests."], "caution": "Some of these results are doubtful; see the notes after them.", "structure": {"cell": {"a": 6.126, "b": 3.651, "c": 5.2, "beta": 105.74}, "sites": [["Na", "2a", 0, 0, 0], ["N", "2d", 0, 0.5, 0.5], ["N", "4i", 0.3941, 0, 0.2753]], "relaxed_in": "r²SCAN", "starting_structure": "a calculated one from the Materials Project"}, "values": {"conductivity_W_per_m_K": null}, "ground_state": {"method": "r²SCAN", "program": "dft", "energy_above_hull_meV_per_atom": 0, "magnetic_order": "none"}, "notes_on_the_results": {"notes": ["The conductivity isn't settled, since the calculation gives its phonons a mean width of 18.8% of their frequencies, counting none as over 100%, which is too wide for the method, whose limit is 8%. That width may be the method's error, since the crystal has stiff bonds, with phonons up to 2262 cm⁻¹, and where such bonds swing, as in a molecular ion, this method can overstate four-phonon scattering. Without four-phonon scattering, whose calculated rates are unsure once they are so high, the mean width would be 1.2%. The fitted force constants give no imaginary phonon.", "The solution itself came to 1.53 W/(m K), as a mean over directions. That and the figures below may be far off, and count as no values. In our tests, crystals that were too anharmonic mostly came out at 0.4 to 0.9 times their measured conductivities, but CuI at 4 times. The force constants were fitted to the forces in 192 randomly displaced supercells, with Born charges found by perturbation theory with r²SCAN.", "By direction, the solution came to 1.43 W/(m K) along a, 1.17 along b and 1.63 along c, and its principal values are 1.06, 1.17 and 2.35. The lowest lies 32° from a.", "The heat capacity is 2.11 MJ/(m³ K). In displacements as large as classical thermal motion's, the cubic forces are 19% of the harmonic ones. The strongest bonds set that figure, which says little of a loosely held atom. Over all the modes, most of which carry little heat, the phonons' widths are on average 18.8% of their frequencies, and would be 1.2% without four-phonon scattering. Four-phonon collisions make 70% of the scattering of those that carry the heat.", "Half of the heat is carried by phonons below 94 cm⁻¹, and nine tenths below 172, in a spectrum that reaches 2262 and whose widest gap runs from 663 to 1394. Half is carried by free paths of over 2.7 nm, in modes that hold 4.9% of the heat capacity. Half is carried by phonons that are faster than 2.8 km/s, and half by those that live longer than 0.96 ps. These medians follow whichever modes still carry the heat, so more scattering can raise them. Those figures are of the mean over directions. In the worst one, half of the heat is carried by modes that hold 3.0% of the heat capacity, and the carriers' velocities have a median component that way of 1.8 km/s, and their lifetimes a median of 0.95 ps. In the best, those are 1.8%, 2.8 km/s and 1.0 ps.", "By frequency, in steps of 25 cm⁻¹ from zero, the shares of the heat are 5, 14, 15, 20, 21, 8, 6, 4 and 2%, with 4% above 225. By branch, counted from the lowest at each wavevector, the first 6 carry 19, 40, 24, 5, 6 and 0%, and the other 6 together 5%.", "These are the 8 modes with the largest shares of the heat on this mesh of 4,114 wavevectors, each with its number of equivalent wavevectors, its frequency, speed and lifetime, and their joint share: branch 2 at q = (1/11, 0, 0), ×2, 14 cm⁻¹, 3.0 km/s, 51 ps, 2.4%; branch 3 at q = (1/11, 0, 0), ×2, 31 cm⁻¹, 6.6 km/s, 5.8 ps, 1.4%; branch 3 at q = (1/11, 1/17, 0), ×4, 36 cm⁻¹, 5.5 km/s, 3.8 ps, 1.1%; branch 3 at q = (1/11, 0, −1/11), ×2, 29 cm⁻¹, 5.8 km/s, 4.3 ps, 0.9%; branch 3 at q = (0, 0, 1/11), ×2, 43 cm⁻¹, 7.3 km/s, 2.4 ps, 0.8%; branch 3 at q = (0, 1/17, 1/11), ×4, 44 cm⁻¹, 6.9 km/s, 1.6 ps, 0.8%; branch 3 at q = (0, 1/17, 0), ×2, 23 cm⁻¹, 4.2 km/s, 6.5 ps, 0.7%; branch 2 at q = (2/11, 0, 0), ×2, 27 cm⁻¹, 2.9 km/s, 17 ps, 0.6%. The modes nearest Γ also stand for the longer waves that the mesh misses, so their shares, and those of the lowest frequencies, depend on the mesh. The four-phonon rates are sampled at random, so the lifetime and share of a mode that is scattered mostly that way can be far off.", "It would be the same with one isotope of each element, and 1% lower by relaxation times, which treat every collision as resisting the flow. Tunnelling between modes gives 27% of it, or 0.42 W/(m K), which is left out of the shares of the heat above. Our own correction for the longest sound waves, which phono3py's mesh samples poorly, gives 3% of the conductivity. In grains of 100 nm, whose walls scatter every phonon, it is 1.46 W/(m K), or 95% as much. That includes 0.42 W/(m K) of tunnelling, which was calculated again with the walls' scattering added to the modes' widths. Of the heat in those grains, tunnelling aside, half is carried below 97 cm⁻¹ and nine tenths below 174, and the lowest three branches carry 83%. With tunnelling, the conductivity within such a grain is 1.35 W/(m K) along a, 1.13 along b and 1.58 along c. Tunnelling isn't calculated again for the mean value with one isotope of each element, but is held at 0.42 W/(m K). No value is given without four-phonon scattering, since it came out over three times as high or unphysical, as can happen where a mode has almost no three-phonon decay on the mesh.", "By the fitted force constants, the lowest optical mode at Γ is 130 cm⁻¹, moving the atoms mostly along b, with 100% of its kinetic energy on N (100% on N2); and the lowest mode of the waves that double the cell, at q = (0, 0, 1/2), is 40 cm⁻¹, moving the atoms mostly along b, with 59% of its kinetic energy on N (59% on N2) and 41% on Na. A mode can be low because its atoms are heavy, so these shares needn't show which atom is held most loosely.", "At 300 K its phonons are strongly damped. Heat then also shifts their frequencies, which is left out, and can change the value by a third or more. The widths and the four-phonon share may be too high, and the conductivity too low, since the crystal has stiff bonds, with phonons up to 2262 cm⁻¹, and where such bonds swing, as in a molecular ion, this method can overstate four-phonon scattering.", "In its harmonic spectrum, by frozen waves, a mode at Γ or on the zone's boundary is too soft, beside the calculation's noise, to be sure of its frequency or that it's real."]}, "run_times": {"this_property": ["Drawing of randomly displaced supercells: 2 s on 4 vCPUs (AMD EPYC).", "r²SCAN single point, 196 runs: from 4 s (16 atoms, 2×2×2 k-mesh) to 21 s (32 atoms, 18 k-points) on 4 vCPUs (Intel Xeon), summing to 31 min.", "r²SCAN DFPT permittivity and Born charges with their ground state (4 atoms, 192 k-points, further k-points of its own for the field's response): 9 s on 4 vCPUs (Intel Xeon).", "phono3py and FourPhonon, phonon Boltzmann transport with three-phonon scattering and randomly sampled four-phonon processes, after a fit of force constants to given forces (4 atoms, 4,114 three-phonon q-points): 7.2 min on 16 vCPUs (AMD EPYC).", "Together these used 4.0 vCPU-hours."]}}